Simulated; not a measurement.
{"formula": "LaPdIn4", "space_group": "Cmcm", "property": "relaxed structure and formation energy", "method": {"name": "r²SCAN", "program": "dft", "known_error": "On alloys and other crystals with few anions or none in our tests, it missed measured formation enthalpies by 0.05 eV per atom and volumes by 1.5% on average. Its competing phases and elements may have used one too. Put on one zero, their energies agreed within 0.13 meV per atom in nine of ten, but about one magnetic run in fifty ended in another state."}, "notes": ["A learned potential took the relaxation's first steps, and DFT finished it. No distortion of lower symmetry was looked for, except any that an order of spins or orbitals brings, so the crystal may be unstable against one.", "The hull is built from a list of measured and predicted phases of these elements, in the same method. Most of those were relaxed by a learned potential and then loosely by DFT, which in a few left the potential's cell as it was.", "In our tests the cohesive energies of 22 transition metals missed by 0.4 eV per atom on average, and a compound carries its elements' errors in proportion.", "The states at the Fermi level are averaged over about 0.1 eV.", "A label such as In1 counts that element's sites, in the structure's order.", "Our list of phases has no other structure of this formula, so none was compared."], "values": {"formation_energy_eV_per_atom": -0.637, "energy_above_hull_meV_per_atom": 0, "cohesive_energy_eV_per_atom": 3.57, "band_gap_eV": 0.0, "states_at_fermi_level_per_eV_per_atom": 0.32, "unenhanced_sommerfeld_coefficient_mJ_per_K2_per_mol_of_atoms": 0.76, "density_g_per_cm3": 8.08, "volume_Å3_per_atom": 24.13, "magnetic_order": "none", "dimensions_of_bonding": 3, "is_polar": false, "nearest_neighbours_Å": {"Pd–In": 2.65, "In–In": 2.95, "La–In": 3.23}, "neighbours": {"La": "13 In at 3.23 to 3.79 Å and 2 Pd at 3.52 Å", "Pd": "7 In (1 at 2.65, 2 at 2.70 and 4 at 2.82 Å) and 2 La at 3.52 Å", "In1": "8 In (2 at 3.17, 4 at 3.18 and 2 at 3.69 Å) and 4 La at 3.58 Å [distorted cuboctahedron]", "In2": "1 Pd at 2.65 Å, 8 In (4 at 3.18 and 4 at 3.36 Å) and 3 La (1 at 3.23 and 2 at 3.79 Å) [distorted cuboctahedron]", "In3": "3 Pd (1 at 2.70 and 2 at 2.82 Å), 6 In at 2.95 to 3.36 Å and 3 La (2 at 3.38 and 1 at 3.67 Å)"}, "lowest_mixture_of_other_formulas": [{"formula": "LaPdIn5", "space_group": "P4/mmm", "share_of_atoms": 0.424, "formation_energy_eV_per_atom": -0.565, "structure_is_from": "Alexandria"}, {"formula": "LaPd2In4", "space_group": "Pnma", "share_of_atoms": 0.318, "formation_energy_eV_per_atom": -0.688, "structure_is_by_analogy": true}, {"formula": "La4PdIn12", "space_group": "Im-3m", "share_of_atoms": 0.258, "formation_energy_eV_per_atom": -0.637, "structure_is_from": "Alexandria"}], "energy_above_that_mixture_meV_per_atom": -14}, "structure": {"cell": {"a": 4.593, "b": 17.072, "c": 7.385}, "sites": [["La", "4c", 0, 0.3809, 0.25], ["Pd", "4c", 0, 0.725, 0.25], ["In", "4a", 0, 0, 0], ["In", "4c", 0, 0.5699, 0.25], ["In", "8f", 0, 0.1844, 0.05]], "relaxed_in": "r²SCAN", "before_relaxation": {"source": "a calculated one from the Open Quantum Materials Database", "space_group": "Cmcm", "cell": {"a": 4.608, "b": 17.142, "c": 7.409}, "sites": [["La", "4c", 0, 0.3805, 0.25], ["Pd", "4c", 0, 0.7255, 0.25], ["In", "4a", 0, 0, 0], ["In", "4c", 0, 0.5693, 0.25], ["In", "8f", 0, 0.1836, 0.0492]]}}, "notes_on_the_results": {"notes": ["The formation energy is relative to double hcp La, fcc Pd (ferromagnetic in r²SCAN, unlike the real metal; the moments lower it by about 10 meV per atom) and tetragonal In.", "The relaxed crystal is itself among the listed phases, one built by analogy.", "No lower state came from starting with parallel or opposed spins."]}, "run_times": {"relaxation_and_ground_state": ["r²SCAN single point, 2 runs (12 atoms): 21 s (144 k-points, light settings) and 31 s (40 k-points, spin-polarised) on 4 vCPUs (AMD EPYC).", "r²SCAN single point, 9 runs: from 9 s (12 atoms, 144 k-points, spin-polarised, light settings) to 44 s (24 atoms, 72 k-points, spin-polarised, light settings) on 16 vCPUs, summing to 3.0 min.", "r²SCAN relaxation (12 atoms, 160 k-points, 5 steps): 16 s on 16 vCPUs (AMD EPYC).", "r²SCAN single point with band energies (12 atoms, 162 k-points, bands at 152 k-points): 17 s on 16 vCPUs (AMD EPYC).", "Together these used 60 vCPU-minutes."]}}